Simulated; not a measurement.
{"material": "amorphous Mo₇₁Zr₂₉", "family": "amorphous metals", "design": {"base": "Mo", "second": "Zr", "second_percent": 29, "third": null, "third_percent": 0, "fourth": null, "fourth_percent": 0}, "nominal_atomic_percent": {"Mo": 71.0, "Zr": 29.0}, "method": "One cell of this glass, which learned potentials quenched from the melt and DFT then relaxed. One cell's values scatter about the glass's. So fast a quench leaves more disorder than a real glass has, and the composition may really crystallise or unmix. VASP then calculated the cells in r²SCAN at one k-point, without spin. A cell counts as relaxed if no force is over 0.15 eV/Å. For the moduli, our DFT code relaxed the atoms of this cell further, to a tolerance of 0.01 eV/Å, in r²SCAN at one k-point, at VASP's volume and with spin treated as in VASP. No atom moved by more than 0.02 Å. Our DFT code then relaxed the atoms again under each of six strains, at ±1%. A cell gives no moduli if an atom then moves by over 0.15 Å. One k-point is coarse for a metal, so a finer mesh could move the moduli either way. The moduli are Voigt's averages, an upper bound. Neighbours are counted within the mean of their solid-angle shells, and their means are over the atoms. The mean bond length averages each kind of bond's median. The formation energy is from the elements' crystals and molecules, whose runs had their own cutoff and k-meshes, with no correction.", "check_against_measurements": {"summary": "Against measurements on amorphous metals, this method's mean error, and its root-mean-square error in a change, were: density 3% high and 9% (31 cases); Young's modulus 9% low and 17% (58 cases, and 2 with no value). Over amorphous materials of all sorts, they were 1% high and 2% for 50 bond lengths, and 1% high and 13% for 53 coordination numbers. No formation energy or thermal conductivity was compared. Magnetisations were compared almost only for alloys rich in Fe, Co and Ni. The spins start parallel, so a dilute alloy can keep a moment here and really be no ferromagnet, as Co₄₅Y₅₅ did, with 0.12 T. Moduli for which DFT relaxed the atoms under strain, as here, weren't compared with measurements. In those that were, a learned potential proposed how the atoms shift, which relaxes them less fully, and so gives stiffer values. So this record's method is probably further below measured moduli, on average, than that comparison shows.", "properties": {"density": {"bar": "missed, with an error in a change of 9%, against a bar of 5.5% and 80% for predicting no change", "least_change_taken_as_resolved": "10%"}, "Young's modulus": {"bar": "unchecked", "least_change_taken_as_resolved": "22%"}}}, "atoms_in_the_cell": {"Mo": 71, "Zr": 29}, "density_g_per_cm3": 8.725, "youngs_modulus_gpa": 88.047, "mean_coordination": 12.84, "mean_bond_length_angstrom": 2.978, "formation_energy_ev_per_atom": 0.232, "bulk_modulus_gpa": 169.979, "shear_modulus_gpa": 31.141, "failures": [], "structure_from_the_learned_potential": {"cubic_cell_side_angstrom": 12.172, "positions_angstrom": {"Mo": [[9.216, 1.763, 8.198], [0.037, 10.999, 5.001], [11.075, 0.936, 10.678], [2.533, 1.2, 7.812], [4.752, 10.403, 4.959], [4.019, 3.026, 3.083], [2.624, 3.692, 8.287], [7.395, 9.994, 6.076], [0.312, 5.883, 4.248], [9.461, 3.475, 10.361], [9.04, 11.06, 4.277], [11.007, 8.704, 0.714], [2.16, 9.728, 3.852], [10.694, 7.342, 7.879], [7.528, 11.327, 8.744], [9.932, 6.744, 2.301], [11.1, 6.546, 11.144], [5.61, 11.872, 11.333], [3.505, 9.55, 12.108], [0.787, 7.721, 9.196], [11.867, 5.013, 9.167], [5.794, 3.077, 4.906], [7.662, 5.512, 4.154], [9.892, 4.62, 7.814], [1.189, 8.047, 11.895], [7.204, 4.317, 8.891], [0.979, 1.113, 5.748], [2.966, 6.419, 0.494], [6.808, 1.763, 9.073], [5.9, 9.497, 10.302], [2.621, 9.138, 8.109], [10.704, 8.934, 9.896], [2.658, 11.001, 6.287], [2.656, 6.313, 8.037], [4.021, 1.037, 5.508], [4.913, 4.938, 1.15], [9.985, 4.473, 3.378], [9.343, 5.066, 0.451], [1.429, 1.24, 10.346], [8.746, 9.369, 1.927], [1.215, 7.712, 2.565], [10.264, 6.341, 5.382], [5.37, 7.291, 11.987], [1.183, 10.447, 1.703], [6.839, 2.684, 11.636], [8.492, 8.196, 4.32], [7.007, 6.9, 2.056], [3.096, 11.012, 9.895], [2.862, 0.104, 0.106], [0.512, 0.959, 0.885], [5.056, 5.422, 3.81], [7.121, 5.183, 11.555], [9.078, 6.21, 9.645], [0.521, 5.528, 6.789], [4.921, 1.58, 1.08], [6.606, 9.925, 3.315], [9.939, 9.492, 6.567], [6.28, 9.629, 0.713], [5.943, 7.731, 4.794], [10.024, 11.398, 8.862], [10.293, 0.285, 6.292], [5.042, 2.651, 7.424], [4.459, 11.053, 1.942], [8.526, 0.948, 10.987], [8.223, 8.879, 8.838], [3.535, 7.832, 10.139], [5.672, 0.701, 3.553], [11.838, 3.3, 11.495], [11.645, 0.746, 3.647], [2.609, 5.304, 2.931], [6.335, 6.954, 9.441]], "Zr": [[11.191, 3.272, 5.647], [7.076, 0.578, 6.11], [8.754, 10.532, 11.358], [7.92, 6.914, 6.86], [3.119, 7.294, 5.306], [8.301, 7.747, 11.736], [0.45, 10.65, 11.203], [2.587, 3.795, 5.538], [4.691, 4.848, 10.202], [7.089, 3.527, 2.179], [7.465, 0.119, 1.555], [0.505, 3.095, 3.025], [2.484, 3.076, 0.656], [11.976, 2.27, 8.274], [10.529, 11.547, 1.522], [4.14, 1.867, 10.195], [0.398, 11.143, 8.078], [11.13, 8.939, 3.634], [5.287, 8.677, 7.502], [4.93, 11.748, 8.042], [1.808, 5.139, 10.626], [9.957, 2.398, 1.107], [0.524, 8.398, 6.179], [2.49, 0.552, 3.194], [8.018, 3.658, 6.235], [5.217, 5.429, 6.846], [8.942, 1.764, 3.938], [4.257, 8.047, 2.461], [0.15, 5.463, 1.236]]}}, "structure_relaxed_by_dft": {"cubic_cell_side_angstrom": 12.165, "positions_angstrom": {"Mo": [[9.212, 1.874, 8.261], [12.151, 11.09, 4.979], [11.055, 1.005, 10.7], [2.541, 1.191, 7.856], [4.756, 10.355, 4.966], [3.993, 2.95, 3.07], [2.56, 3.692, 8.335], [7.499, 10.044, 6.067], [0.32, 5.835, 4.258], [9.448, 3.494, 10.351], [9.142, 11.157, 4.182], [11.034, 8.651, 0.725], [2.149, 9.672, 3.905], [10.67, 7.332, 7.808], [7.693, 11.402, 8.591], [9.995, 6.725, 2.287], [11.122, 6.474, 11.116], [5.687, 11.89, 11.307], [3.638, 9.585, 11.987], [0.74, 7.682, 9.208], [11.922, 4.937, 9.132], [5.71, 3.07, 4.925], [7.626, 5.496, 4.119], [9.888, 4.659, 7.806], [1.188, 8.005, 11.888], [7.155, 4.396, 8.868], [0.919, 0.992, 5.811], [2.955, 6.437, 0.528], [6.777, 1.848, 9.04], [5.943, 9.496, 10.227], [2.552, 9.078, 8.113], [10.762, 8.863, 9.952], [2.695, 10.97, 6.3], [2.607, 6.249, 8.051], [3.982, 0.949, 5.484], [4.87, 4.913, 1.133], [9.988, 4.394, 3.36], [9.36, 5.058, 0.46], [1.43, 1.181, 10.315], [8.81, 9.414, 1.982], [1.169, 7.678, 2.623], [10.236, 6.327, 5.364], [5.379, 7.301, 12.034], [1.434, 10.231, 1.614], [6.887, 2.703, 11.572], [8.463, 8.223, 4.34], [7.006, 6.891, 2.101], [3.164, 11.023, 9.785], [2.841, 0.046, 0.104], [0.494, 1.041, 0.855], [5.021, 5.407, 3.766], [7.085, 5.195, 11.59], [9.077, 6.23, 9.663], [0.504, 5.456, 6.733], [4.959, 1.495, 1.024], [6.631, 9.997, 3.311], [10.006, 9.625, 6.675], [6.348, 9.651, 0.665], [5.944, 7.783, 4.787], [10.102, 11.397, 8.949], [10.132, 0.217, 6.433], [4.981, 2.684, 7.455], [4.488, 11.069, 1.915], [8.49, 0.922, 10.952], [8.231, 8.955, 8.924], [3.511, 7.802, 10.097], [5.645, 0.68, 3.507], [11.797, 3.389, 11.444], [11.092, 0.852, 3.658], [2.613, 5.268, 2.942], [6.344, 6.966, 9.446]], "Zr": [[11.081, 3.166, 5.653], [7.008, 0.617, 6.049], [8.83, 10.53, 11.367], [7.927, 6.981, 6.866], [3.144, 7.27, 5.29], [8.338, 7.722, 11.771], [0.592, 10.59, 11.111], [2.582, 3.77, 5.558], [4.693, 4.837, 10.177], [7.014, 3.586, 2.126], [7.542, 0.119, 1.553], [0.544, 3.048, 3.13], [2.42, 3.021, 0.672], [11.922, 2.196, 8.256], [10.799, 11.461, 1.433], [4.121, 1.868, 10.25], [0.398, 11.042, 8.053], [11.145, 8.979, 3.685], [5.285, 8.716, 7.481], [5.015, 11.777, 8.02], [1.829, 5.129, 10.671], [9.944, 2.4, 1.135], [0.543, 8.375, 6.168], [2.346, 0.487, 3.189], [7.938, 3.71, 6.246], [5.175, 5.471, 6.85], [8.63, 1.944, 3.939], [4.233, 8.136, 2.448], [0.146, 5.403, 1.279]]}}, "run_times": ["tight r²SCAN relaxation in our DFT code, 6 runs (100 atoms): 34 to 73 s each on 16 vCPUs (AMD EPYC, Intel Xeon).", "r²SCAN relaxations in our DFT code at a strain of each sign, 32 runs (100 atoms): 58 to 214 s each on 16 vCPUs (AMD EPYC, Intel Xeon)."]}